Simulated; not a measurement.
{"material": "amorphous SiO₂/largely crystalline HfO₂ with an oxide layer of 50% Ac and 50% Zr", "family": "dipole layers between amorphous silica and largely crystalline hafnia", "design": {"dopant": "Zr", "codopant": "Ac", "share": 50}, "added_cations_1e14_per_cm2": {"Ac": 3.63, "Zr": 3.63}, "method": "Learned potentials made this structure. NEP89 quenched the two films, and PET-MAD relaxed them, and then, with every mass set to 25 u, melted the middle of the stack at 5000 K, held it at 3200 K for 4.5 ps, cooled it to 1400 K in 9 ps and then to 100 K, and relaxed it. r²SCAN at 500 eV (PAW, Γ point, dipole correction) then relaxed it for up to 12 steps, towards 0.12 eV/Å. Atoms tagged 0 stayed where the potentials put them, and those tagged 2 moved as one body. The undoped stacks' and crystalline oxides' values were calculated beforehand in the DFT code, with the same PAW files. A threshold shift is the vacuum step of a blank, which is the same stack with a layer of HfO₂, less this stack's.", "check_against_measurements": "This method missed its check: for six elements, differences between mean shifts were 0.32 V off, where 0.25 was allowed and predicting no change gives 0.44. That supports a large change's direction, and not its size. The other quantities are unchecked. No measured shift was compared for Ac. No measured shift was compared for Zr.", "limits": "There is no silicon channel, gate metal or fixed charge, and the layer was put at the interface by hand. The potentials have no explicit long-range electrostatics. PET-MAD's energies favour large dipoles more than r²SCAN's do, so it probably exaggerates differences between layers. The slab's free faces can set its gap. The melt's height is fixed by an assumed volume for each oxide, which the added thickness mostly repeats.", "note": "This is one small glass. Its step scatters from glass to glass by 0.6 to 1.2 V, depending on the layer, so only the mean of many is a prediction. A state's shares are as the DFT code divides it among the atoms, and another division would give other shares.", "zero_of_the_shifts": "The blank only adds HfO₂ to HfO₂, which should shift nothing, yet its vacuum step lies 0.26 ± 0.05 V from that of the stack with no layer, for an unknown cause. So the zero of these shifts is unsure by about that much, and those from the blank were mostly more negative than the measured ones.", "threshold_shift_of_all_cells_V": {"mean": -0.488, "standard_error": 0.071, "cells": 126, "mean_from_the_stack_with_no_layer": -0.225}, "r2SCAN": {"vacuum_step_hafnia_less_silica_eV": 0.511, "slab_gap_eV": 3.357, "highest_filled_state_shares": {"O": 0.96, "Si": 0.0, "Hf": 0.04, "Zr": 0.0, "Ac": 0.0}, "lowest_empty_state_shares": {"O": 0.64, "Si": 0.27, "Hf": 0.0, "Zr": 0.01, "Ac": 0.07}, "threshold_shift_V": -2.07, "largest_force_left_eV_per_angstrom": 0.079, "dopants": {"Ac": {"effective_coordination_number": 4.74, "oxygen_bond_angstrom": 2.47, "share_of_its_oxygens_on_Si": 0.47, "share_of_its_oxygens_on_Hf": 0.47}, "Zr": {"effective_coordination_number": 5.19, "oxygen_bond_angstrom": 2.066, "share_of_its_oxygens_on_Si": 0.24, "share_of_its_oxygens_on_Hf": 0.59}}, "Si_O_Si_bridges": 43, "oxygens_on_one_Si": 10, "O_O_bonds": 0}, "structure_from_the_learned_potentials": {"cell_angstrom": [10.5, 10.5, 30.0], "elements": "O O Si O O O O Si Si O O Si O O O Si O O Si Si Si O O Si O O O Si O O Si Si O O O O O Si Si O O O Si Si O O Si O O Si O O O O O O O O O Si O Si Si O O O O Si Si O O Si O Hf O Hf O Hf Hf O O Hf Hf O O O O Hf O O O O O O O Hf O Hf O Hf O Hf O O Hf O O Hf O O O Hf O Hf O O O O O Hf O O O Hf O O O O Hf Hf O Hf Hf Hf O O O Hf O O O O O Hf Zr O Zr O O Zr O O O Zr O O O O O Ac O Ac Ac O O Ac", "tags": "0111010001010011100100100000110011000100101011101110101000011010111101111122111211212222112221121111121221112222222211111211121212211212222112221111111111111111111111", "positions_angstrom": [[2.293, 9.936, 7.434], [10.064, 0.957, 11.716], [6.102, 9.048, 11.648], [2.536, 5.072, 11.119], [10.026, 10.475, 7.64], [2.322, 7.564, 11.591], [7.614, 9.796, 6.331], [3.198, 8.731, 6.84], [0.568, 2.601, 8.908], [5.639, 3.217, 12.414], [9.346, 1.275, 5.543], [9.609, 10.167, 10.746], [1.461, 1.271, 8.915], [9.196, 4.045, 5.674], [0.366, 3.296, 12.427], [6.149, 6.404, 10.08], [6.736, 9.135, 13.147], [6.15, 9.936, 8.486], [1.002, 10.329, 8.334], [6.972, 4.124, 12.201], [3.392, 6.002, 7.716], [3.493, 7.612, 7.993], [0.541, 5.911, 12.642], [0.441, 7.893, 6.04], [5.853, 1.203, 6.525], [0.282, 7.858, 7.681], [1.754, 5.787, 7.783], [6.083, 5.442, 6.982], [6.728, 7.872, 10.688], [8.29, 0.278, 9.883], [0.398, 6.431, 8.492], [9.341, 2.633, 6.463], [6.825, 5.177, 10.934], [3.567, 2.674, 10.462], [2.081, 8.043, 5.768], [0.166, 2.857, 7.366], [4.703, 9.292, 6.358], [2.992, 4.041, 9.906], [6.062, 10.117, 6.87], [10.09, 9.16, 5.459], [1.929, 4.464, 14.475], [6.029, 2.026, 8.986], [6.794, 10.219, 14.417], [9.2, 10.286, 6.234], [0.476, 9.757, 9.826], [1.518, 3.789, 9.318], [5.178, 2.232, 13.653], [9.614, 5.577, 7.896], [0.4, 2.401, 16.145], [0.633, 4.492, 13.519], [9.832, 2.711, 9.929], [6.267, 6.156, 8.425], [4.216, 6.503, 13.238], [4.55, 5.86, 6.515], [5.82, 9.996, 15.704], [10.116, 6.56, 5.528], [7.469, 5.895, 6.209], [5.995, 3.833, 6.986], [8.076, 2.392, 7.443], [6.701, 0.543, 9.567], [9.3, 8.958, 11.702], [9.087, 5.544, 6.32], [9.704, 2.55, 11.538], [3.85, 4.76, 8.686], [1.09, 9.265, 14.645], [4.49, 8.797, 11.848], [4.601, 6.555, 10.554], [3.916, 7.235, 11.883], [6.465, 2.39, 7.468], [7.205, 4.832, 13.629], [0.429, 6.501, 10.081], [1.436, 6.237, 11.316], [8.111, 6.042, 18.995], [6.152, 5.174, 19.085], [4.64, 0.536, 22.532], [8.132, 1.798, 24.111], [4.634, 8.932, 18.943], [1.166, 7.903, 20.52], [2.82, 5.262, 19.119], [6.378, 2.949, 24.54], [9.568, 5.083, 17.2], [3.214, 10.407, 19.222], [9.878, 4.384, 23.008], [10.255, 1.403, 19.859], [4.64, 5.786, 22.526], [9.885, 0.507, 24.485], [1.129, 0.541, 22.527], [4.634, 7.046, 24.108], [4.508, 3.728, 18.73], [8.434, 8.657, 18.765], [9.888, 8.199, 24.538], [8.136, 8.514, 22.725], [4.637, 8.513, 22.719], [4.965, 1.13, 19.226], [6.636, 4.565, 17.076], [4.633, 1.798, 24.111], [2.884, 6.806, 20.625], [4.711, 7.783, 20.604], [8.367, 10.171, 14.873], [4.807, 8.684, 16.961], [2.882, 4.039, 20.829], [1.13, 1.799, 24.11], [8.004, 2.606, 15.695], [1.129, 3.265, 22.718], [1.132, 7.049, 24.105], [9.901, 6.841, 20.68], [9.978, 4.068, 20.895], [10.006, 5.291, 19.355], [6.389, 0.508, 24.482], [4.632, 3.26, 22.716], [2.882, 5.756, 24.47], [9.885, 9.636, 23.011], [8.128, 5.792, 22.528], [2.881, 4.379, 23.006], [8.13, 3.264, 22.72], [1.124, 5.789, 22.525], [3.172, 10.17, 17.198], [8.318, 0.885, 17.803], [6.421, 9.07, 20.98], [1.478, 8.954, 16.506], [4.535, 6.31, 18.819], [2.882, 8.196, 24.536], [6.348, 6.622, 20.557], [4.511, 2.67, 20.452], [1.123, 6.441, 18.927], [6.383, 5.756, 24.484], [9.851, 9.311, 20.869], [6.382, 8.198, 24.541], [9.79, 10.242, 18.983], [6.388, 9.631, 23.014], [8.14, 0.541, 22.529], [0.984, 2.68, 20.544], [8.041, 7.814, 20.609], [6.381, 4.383, 23.01], [2.632, 4.926, 17.044], [9.88, 2.95, 24.538], [2.882, 0.507, 24.478], [8.134, 7.046, 24.112], [2.881, 2.948, 24.536], [2.968, 9.305, 20.929], [8.166, 6.692, 15.303], [1.135, 8.516, 22.714], [9.879, 5.757, 24.48], [2.886, 9.632, 23.011], [8.413, 7.202, 17.239], [0.158, 10.424, 17.121], [8.04, 4.62, 15.461], [10.275, 7.813, 16.559], [3.86, 1.428, 13.205], [9.343, 1.122, 16.134], [9.98, 4.592, 14.64], [1.274, 9.245, 18.98], [6.37, 7.495, 17.078], [0.821, 4.228, 16.473], [8.244, 3.111, 11.915], [4.987, 3.022, 15.056], [2.663, 1.583, 20.202], [1.029, 3.846, 18.805], [3.278, 7.688, 16.221], [6.014, 2.031, 17.16], [6.189, 3.871, 20.655], [3.037, 0.652, 11.332], [9.683, 8.127, 13.92], [5.955, 0.063, 10.955], [6.412, 1.162, 13.819], [4.196, 5.412, 15.318]]}, "structure_after_r2SCAN": {"cell_angstrom": [10.5, 10.5, 30.0], "elements": "O O Si O O O O Si Si O O Si O O O Si O O Si Si Si O O Si O O O Si O O Si Si O O O O O Si Si O O O Si Si O O Si O O Si O O O O O O O O O Si O Si Si O O O O Si Si O O Si O Hf O Hf O Hf Hf O O Hf Hf O O O O Hf O O O O O O O Hf O Hf O Hf O Hf O O Hf O O Hf O O O Hf O Hf O O O O O Hf O O O Hf O O O O Hf Hf O Hf Hf Hf O O O Hf O O O O O Hf Zr O Zr O O Zr O O O Zr O O O O O Ac O Ac Ac O O Ac", "tags": "0111010001010011100100100000110011000100101011101110101000011010111101111122111211212222112221121111121221112222222211111211121212211212222112221111111111111111111111", "positions_angstrom": [[2.293, 9.936, 7.434], [10.06, 0.966, 11.636], [6.105, 9.094, 11.589], [2.579, 5.068, 11.074], [10.026, 10.475, 7.64], [2.34, 7.599, 11.484], [7.614, 9.796, 6.331], [3.198, 8.731, 6.84], [0.568, 2.601, 8.908], [5.647, 3.251, 12.253], [9.346, 1.275, 5.543], [9.561, 10.193, 10.648], [1.461, 1.271, 8.915], [9.196, 4.045, 5.674], [0.427, 3.263, 12.325], [6.151, 6.44, 10.057], [6.698, 9.122, 13.096], [6.15, 9.936, 8.486], [1.002, 10.329, 8.334], [6.978, 4.16, 12.116], [3.392, 6.002, 7.716], [3.493, 7.612, 7.993], [0.59, 5.912, 12.544], [0.441, 7.893, 6.04], [5.853, 1.203, 6.525], [0.282, 7.858, 7.681], [1.754, 5.787, 7.783], [6.083, 5.442, 6.982], [6.714, 7.901, 10.636], [8.323, 0.357, 9.744], [0.398, 6.431, 8.492], [9.341, 2.633, 6.463], [6.858, 5.207, 10.851], [3.471, 2.592, 10.476], [2.081, 8.043, 5.768], [0.166, 2.857, 7.366], [4.703, 9.292, 6.358], [2.996, 3.983, 9.897], [6.062, 10.117, 6.87], [10.09, 9.16, 5.459], [2.054, 4.45, 14.283], [6.029, 2.026, 8.986], [6.914, 10.307, 14.228], [9.2, 10.286, 6.234], [0.472, 9.744, 9.803], [1.51, 3.803, 9.289], [5.291, 2.246, 13.511], [9.614, 5.577, 7.896], [0.548, 2.454, 15.822], [0.733, 4.485, 13.392], [9.808, 2.741, 9.878], [6.267, 6.156, 8.425], [4.294, 6.626, 13.132], [4.55, 5.86, 6.515], [5.949, 10.19, 15.532], [10.116, 6.56, 5.528], [7.469, 5.895, 6.209], [5.995, 3.833, 6.986], [8.076, 2.392, 7.443], [6.707, 0.567, 9.547], [9.174, 8.984, 11.555], [9.087, 5.544, 6.32], [9.701, 2.568, 11.484], [3.85, 4.76, 8.686], [1.218, 9.417, 14.32], [4.469, 8.897, 11.706], [4.593, 6.599, 10.469], [3.941, 7.328, 11.786], [6.465, 2.39, 7.468], [7.182, 4.892, 13.522], [0.433, 6.508, 10.065], [1.5, 6.241, 11.249], [8.177, 6.17, 18.72], [6.236, 5.257, 18.842], [4.707, 0.649, 22.211], [8.199, 1.911, 23.79], [4.683, 9.016, 18.626], [1.239, 7.998, 20.221], [2.911, 5.364, 18.854], [6.445, 3.062, 24.219], [9.652, 5.157, 16.963], [3.274, 10.508, 18.917], [9.945, 4.496, 22.688], [10.335, 1.503, 19.544], [4.706, 5.899, 22.206], [9.952, 0.62, 24.164], [1.195, 0.654, 22.207], [4.701, 7.158, 23.788], [4.614, 3.813, 18.474], [8.5, 8.777, 18.468], [9.954, 8.312, 24.217], [8.202, 8.627, 22.404], [4.703, 8.626, 22.399], [5.042, 1.189, 19.008], [6.752, 4.649, 16.863], [4.699, 1.911, 23.79], [2.968, 6.909, 20.331], [4.79, 7.89, 20.299], [8.494, 10.211, 14.621], [4.865, 8.819, 16.661], [2.947, 4.129, 20.539], [1.196, 1.912, 23.789], [8.142, 2.66, 15.449], [1.196, 3.378, 22.398], [1.198, 7.162, 23.784], [9.965, 6.95, 20.39], [10.044, 4.158, 20.584], [10.075, 5.404, 19.074], [6.455, 0.621, 24.162], [4.698, 3.373, 22.396], [2.948, 5.869, 24.15], [9.951, 9.748, 22.691], [8.194, 5.904, 22.207], [2.947, 4.492, 22.685], [8.196, 3.377, 22.4], [1.19, 5.902, 22.204], [3.257, 10.306, 16.888], [8.463, 0.944, 17.496], [6.488, 9.185, 20.656], [1.594, 9.072, 16.189], [4.631, 6.393, 18.53], [2.949, 8.309, 24.216], [6.423, 6.729, 20.282], [4.577, 2.748, 20.186], [1.2, 6.53, 18.657], [6.449, 5.869, 24.163], [9.939, 9.419, 20.556], [6.449, 8.311, 24.221], [9.891, 10.336, 18.672], [6.454, 9.744, 22.693], [8.207, 0.654, 22.209], [1.051, 2.768, 20.251], [8.11, 7.923, 20.315], [6.447, 4.496, 22.69], [2.712, 5.049, 16.812], [9.946, 3.063, 24.217], [2.949, 0.62, 24.158], [8.2, 7.159, 23.792], [2.948, 3.06, 24.215], [3.036, 9.415, 20.618], [8.263, 6.737, 15.073], [1.201, 8.628, 22.394], [9.945, 5.87, 24.16], [2.952, 9.744, 22.69], [8.476, 7.323, 16.973], [0.301, 10.541, 16.837], [8.141, 4.664, 15.302], [10.352, 7.955, 16.256], [3.978, 1.377, 13.213], [9.492, 1.181, 15.821], [10.07, 4.633, 14.479], [1.366, 9.317, 18.665], [6.44, 7.634, 16.736], [0.934, 4.261, 16.284], [8.273, 3.163, 11.87], [5.15, 3.053, 14.902], [2.726, 1.7, 19.855], [1.105, 3.93, 18.511], [3.345, 7.809, 15.945], [6.172, 2.049, 16.982], [6.27, 3.963, 20.4], [2.704, 0.646, 11.603], [9.77, 8.096, 13.732], [6.078, 0.106, 10.956], [6.584, 1.233, 13.563], [4.394, 5.473, 15.196]]}, "run_times": ["melt and quench of 2 cells with the learned potential PET-MAD, 64 runs (166 atoms): 3,029 to 5,940 s each on 4 vCPUs (AMD EPYC, Intel Xeon).", "r²SCAN relaxation, 128 runs (166 atoms): 300 to 3,095 s each on 16 vCPUs (AMD EPYC, Intel Xeon).", "HSE06 single point, 4 runs (166 atoms): 790 to 1,558 s each on 16 vCPUs (AMD EPYC, Intel Xeon)."]}